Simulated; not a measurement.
{"material": "amorphous Si₆₂Al₂₀K₁₃Zr₅ oxide", "family": "silicate glasses and oxynitrides", "design": {"base": "Si", "second": "Al", "second_percent": 20, "third": "K", "third_percent": 13, "fourth": "Zr", "fourth_percent": 5, "nitrogen": 0}, "nominal_atomic_percent": {"Al": 7.39, "K": 4.81, "O": 63.03, "Si": 22.92, "Zr": 1.85}, "method": "One cell of this glass, which learned potentials quenched from the melt and DFT then relaxed. One cell's values scatter about the glass's. Springs kept the hot anions from pairing. So fast a quench leaves more disorder than a real glass has, and the composition may really crystallise or unmix. VASP then calculated the cells in r²SCAN+rVV10 at one k-point, without spin. A cell counts as relaxed if no force is over 0.15 eV/Å. A learned potential proposes how the ions follow a strain or a field, and directions in which it slides are pinned. That can leave one cell's modulus a fifth too high. The moduli are Voigt's averages, an upper bound. Neighbours are counted within 1.32 times the cation's usual distance to its three nearest anions, and their means are over the cations. The mean bond length averages each kind of bond's median. The formation energy is from the elements' crystals and molecules, whose runs had their own cutoff and k-meshes, with no correction. The electrons' responses are plain r²SCAN's. The spectrum is of independent electrons on a finer mesh, with the empty bands raised by HSE06's shift. Tauc's line is fitted where α is 30,000 to 100,000 per cm, and no gap is given where it ends well below the cells' lowest transitions. The index is at 633 nm, from ε∞ in a finite field, with that spectrum's dispersion.", "check_against_measurements": {"summary": "Against measurements on dense films and bulk glasses of oxides and oxynitrides, this method's mean error, and its root-mean-square error in a change, were: density 1% low and 5% (45 cases); Young's modulus 18% low and 21% (29 cases); index 1% high and 3% (34 cases); dielectric constant κ 3% low and 37% (76 cases); Tauc gap 13% low and 23% (31 cases, and 1 with no value). Over amorphous materials of all sorts, they were 1% high and 2% for 50 bond lengths, and 1% high and 13% for 53 coordination numbers. No formation energy or thermal conductivity was compared.", "properties": {"density": {"bar": "met", "least_change_taken_as_resolved": "12%"}, "Young's modulus": {"bar": "missed, with an error in a change of 21% (23% among films), against a bar of 11% and 64% for predicting no change", "least_change_taken_as_resolved": "26%"}, "refractive index": {"bar": "missed, with an error in a change of 4.1% among films, against a bar of 3.5% and 19% for predicting no change", "least_change_taken_as_resolved": "7%"}, "dielectric constant κ": {"bar": "missed, with an error in a change of 37% (45% among films), against a bar of 15% and 90% for predicting no change", "least_change_taken_as_resolved": "57%"}, "Tauc gap": {"bar": "missed, with an error in a change of 23%, against a bar of 9% and 39% for predicting no change", "least_change_taken_as_resolved": "26%"}, "mean bond length": {"bar": "missed, with an error in a change of 2.7% among films, against a bar of 2% and 22% for predicting no change", "least_change_taken_as_resolved": "4%"}, "mean coordination number": {"bar": "missed, with an error in a change of 13% (15% among films), against a bar of 10% and 69% for predicting no change", "least_change_taken_as_resolved": "17%"}}}, "atoms_in_the_cell": {"Al": 8, "K": 4, "O": 64, "Si": 23, "Zr": 2}, "density_g_per_cm3": 2.337, "youngs_modulus_gpa": 59.258, "mean_coordination": 4.432, "mean_bond_length_angstrom": 1.92, "formation_energy_ev_per_atom": -3.022, "static_dielectric_constant": 5.593, "refractive_index": 1.492, "tauc_gap_ev": 5.185, "bulk_modulus_gpa": 32.344, "shear_modulus_gpa": 24.801, "electronic_dielectric_constant": 2.196, "hse06_gap_between_levels_at_gamma_ev": 4.727, "failures": [], "structure_from_the_learned_potential": {"cubic_cell_side_angstrom": 11.661, "positions_angstrom": {"Al": [[8.289, 8.824, 6.526], [0.797, 4.682, 6.593], [11.305, 5.085, 8.872], [8.009, 5.779, 5.902], [4.357, 8.066, 1.237], [9.924, 3.412, 6.256], [8.164, 3.089, 2.654], [3.404, 11.064, 6.018]], "K": [[6.594, 3.128, 8.002], [2.798, 3.002, 8.648], [0.903, 8.054, 7.797], [4.095, 6.481, 6.202]], "O": [[11.091, 4.237, 10.367], [4.22, 2.38, 5.644], [10.984, 3.995, 7.487], [9.262, 4.408, 2.821], [6.645, 5.493, 2.438], [6.484, 5.645, 5.093], [7.997, 2.472, 1.032], [5.379, 11.481, 0.439], [10.264, 8.76, 3.922], [2.943, 11.605, 7.601], [3.021, 9.581, 9.165], [9.202, 1.706, 3.229], [5.698, 6.18, 10.365], [1.459, 2.622, 11.006], [2.976, 9.537, 5.289], [7.455, 1.056, 5.101], [9.964, 9.36, 6.454], [3.569, 4.721, 10.62], [7.003, 10.422, 10.204], [4.158, 8.915, 11.382], [1.754, 3.241, 6.208], [2.518, 2.935, 3.701], [1.46, 8.03, 3.805], [5.503, 8.644, 9.055], [10.857, 4.195, 4.948], [1.346, 5.14, 0.241], [4.499, 4.663, 3.828], [1.074, 6.115, 5.575], [7.343, 9.748, 7.604], [0.361, 0.582, 0.523], [3.5, 7.074, 9.388], [9.867, 1.727, 5.874], [8.18, 8.162, 9.483], [0.288, 1.024, 3.392], [8.265, 7.061, 7.153], [3.015, 1.011, 0.807], [6.824, 1.323, 10.499], [7.826, 8.42, 4.892], [10.358, 6.598, 8.78], [6.837, 3.867, 10.776], [4.664, 4.9, 8.209], [8.409, 4.21, 6.424], [9.236, 6.316, 4.626], [9.449, 11.129, 4.485], [2.197, 5.555, 3.296], [11.359, 6.124, 3.226], [1.223, 5.382, 8.174], [3.508, 6.582, 0.915], [7.812, 6.134, 0.252], [0.232, 10.634, 5.141], [5.345, 2.376, 0.71], [6.069, 7.852, 1.419], [3.763, 8.772, 2.726], [5.002, 11.405, 5.547], [8.037, 5.531, 9.321], [4.808, 0.889, 2.796], [4.707, 0.005, 9.56], [2.12, 0.27, 10.1], [8.475, 7.474, 2.401], [3.324, 4.03, 1.488], [6.715, 3.266, 3.669], [11.387, 3.248, 1.186], [2.255, 0.712, 5.122], [1.911, 10.582, 3.163]], "Si": [[4.361, 5.671, 9.542], [1.749, 1.082, 11.46], [4.587, 1.018, 1.223], [0.467, 3.854, 11.502], [10.227, 5.159, 3.83], [7.001, 9.246, 9.088], [5.97, 11.586, 10.595], [10.421, 9.96, 5.036], [2.666, 2.396, 5.222], [1.094, 6.482, 4.001], [4.082, 8.521, 9.854], [6.099, 4.796, 3.78], [7.208, 6.795, 1.618], [7.096, 5.456, 10.646], [8.927, 7.838, 3.884], [2.611, 9.185, 3.726], [3.201, 11.192, 9.122], [1.135, 11.564, 4.161], [9.007, 0.993, 4.754], [3.129, 4.29, 3.051], [2.97, 5.201, 0.395], [6.781, 2.509, 11.63], [8.784, 6.845, 8.746]], "Zr": [[5.57, 1.275, 4.578], [10.907, 1.543, 1.862]]}}, "structure_relaxed_by_dft": {"cubic_cell_side_angstrom": 11.65, "positions_angstrom": {"Al": [[8.29, 8.81, 6.52], [0.762, 4.695, 6.542], [11.319, 5.089, 8.86], [8.002, 5.764, 5.903], [4.355, 8.085, 1.204], [9.932, 3.398, 6.273], [8.164, 3.072, 2.679], [3.39, 11.068, 6.011]], "K": [[6.596, 3.062, 7.988], [2.736, 2.996, 8.638], [0.915, 8.071, 7.723], [4.03, 6.407, 6.201]], "O": [[11.105, 4.246, 10.355], [4.211, 2.37, 5.649], [10.979, 3.976, 7.509], [9.261, 4.386, 2.879], [6.613, 5.494, 2.428], [6.486, 5.641, 5.086], [8.002, 2.472, 1.047], [5.37, 11.451, 0.467], [10.249, 8.759, 3.893], [2.951, 11.649, 7.588], [3.031, 9.584, 9.102], [9.163, 1.676, 3.246], [5.678, 6.157, 10.357], [1.462, 2.623, 11.027], [2.955, 9.553, 5.258], [7.461, 1.103, 5.189], [9.973, 9.313, 6.442], [3.518, 4.735, 10.598], [6.991, 10.38, 10.225], [4.15, 8.919, 11.329], [1.745, 3.264, 6.173], [2.522, 2.915, 3.673], [1.478, 8.036, 3.736], [5.504, 8.629, 9.009], [10.886, 4.241, 5.003], [1.329, 5.128, 0.308], [4.488, 4.655, 3.846], [1.081, 6.15, 5.549], [7.376, 9.749, 7.611], [0.363, 0.561, 0.525], [3.502, 7.067, 9.336], [9.92, 1.724, 5.859], [8.165, 8.132, 9.489], [0.252, 1.036, 3.378], [8.255, 7.049, 7.145], [3.012, 1.009, 0.831], [6.837, 1.293, 10.523], [7.814, 8.432, 4.884], [10.347, 6.584, 8.768], [6.823, 3.844, 10.766], [4.664, 4.857, 8.204], [8.416, 4.195, 6.407], [9.233, 6.323, 4.637], [9.403, 11.104, 4.516], [2.194, 5.539, 3.281], [11.348, 6.127, 3.214], [1.225, 5.4, 8.121], [3.495, 6.603, 0.901], [7.805, 6.109, 0.245], [0.226, 10.629, 5.115], [5.347, 2.359, 0.726], [6.066, 7.853, 1.373], [3.786, 8.805, 2.694], [5.007, 11.376, 5.563], [8.016, 5.507, 9.297], [4.794, 0.888, 2.827], [4.717, 0.002, 9.558], [2.136, 0.281, 10.097], [8.453, 7.452, 2.4], [3.365, 4.042, 1.48], [6.704, 3.262, 3.667], [11.33, 3.217, 1.189], [2.238, 0.719, 5.109], [1.904, 10.598, 3.127]], "Si": [[4.344, 5.655, 9.522], [1.751, 1.076, 11.468], [4.58, 1.007, 1.249], [0.456, 3.845, 11.519], [10.233, 5.167, 3.855], [7.002, 9.23, 9.081], [5.962, 11.553, 10.611], [10.408, 9.943, 5.028], [2.657, 2.397, 5.205], [1.106, 6.496, 3.969], [4.077, 8.518, 9.801], [6.088, 4.79, 3.777], [7.19, 6.785, 1.601], [7.081, 5.433, 10.626], [8.91, 7.835, 3.877], [2.617, 9.204, 3.685], [3.206, 11.2, 9.103], [1.12, 11.57, 4.133], [9.002, 0.995, 4.78], [3.134, 4.278, 3.043], [2.957, 5.212, 0.403], [6.781, 2.496, 11.635], [8.773, 6.823, 8.735]], "Zr": [[5.578, 1.264, 4.607], [10.84, 1.492, 1.825]]}}, "run_times": ["melt and quench on the learned potential PET-MAD-S 1.6 (with VASP's single points, to correct its pressure), 6 runs (100 to 102 atoms): 4,226 to 6,558 s each on 4 vCPUs (AMD EPYC, Intel Xeon).", "r²SCAN+rVV10 relaxation in VASP, 6 runs (100 to 102 atoms): 405 to 2,077 s each on 16 vCPUs (AMD EPYC, Intel Xeon).", "r²SCAN response to a field in VASP, 4 runs (100 to 101 atoms): 1,666 to 2,738 s each on 16 vCPUs (AMD EPYC).", "r²SCAN response to a field in VASP (again, by damped steps, as the Born charges had missed their sum rule), 3 runs (100 to 101 atoms): 1,513 to 2,654 s each on 16 vCPUs (AMD EPYC).", "r²SCAN+rVV10 force constants in VASP, 4 runs (100 to 101 atoms): 605 to 906 s each on 16 vCPUs (AMD EPYC, Intel Xeon).", "r²SCAN+rVV10 elastic constants in VASP, 6 runs (100 to 102 atoms): 653 to 1,604 s each on 16 vCPUs (AMD EPYC, Intel Xeon).", "HSE06 levels in VASP, 4 runs (100 to 101 atoms): 148 to 185 s each on 16 vCPUs (AMD EPYC, Intel Xeon).", "r²SCAN optical spectrum in VASP, 4 runs (100 to 101 atoms): 419 to 691 s each on 16 vCPUs (AMD EPYC, Intel Xeon)."]}